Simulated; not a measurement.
{"formula": "C16H13BrO2", "space_group": "P2_1", "property": "electric field gradients and quadrupole couplings", "method": {"name": "r²SCAN+rVV10", "program": "dft", "known_error": "In our tests on 74 crystals, 83 quadrupole couplings of various elements lay typically 10% from the measured ones, and within 25% four times in five, though small ones can be far off."}, "notes": ["The gradients are for atoms at rest. Vzz is the tensor's principal value of largest size. A coupling is the size of eQVzz/h, for the isotope's tabulated quadrupole moment Q (Stone, IAEA, INDC(NDS)-0833, 2021). A site's number counts its element's sites in the structure's order.", "Our tests had no ²H. Where water or a CH₃, NH₃ or NH₄ group turns, a measured coupling is an average, and can be far smaller.", "The remaining notes are on the crystal's structure and ground state.", "In a crystal of molecules, the gap in r²SCAN+rVV10 was typically 35 to 45% narrower than by G₀W₀ in our tests."], "structure": {"cell": {"a": 12.612, "b": 3.89, "c": 12.892, "beta": 100.71}, "sites": [["C", "2a", 0.0562, 0, 0.3348], ["C", "2a", 0.0587, 0.5098, 0.669], ["C", "2a", 0.0999, 0.3588, 0.5861], ["C", "2a", 0.1128, 0.1661, 0.2708], ["C", "2a", 0.1328, 0.6658, 0.7508], ["C", "2a", 0.2083, 0.3695, 0.5801], ["C", "2a", 0.2292, 0.1221, 0.283], ["C", "2a", 0.2413, 0.6728, 0.7475], ["C", "2a", 0.2437, 0.1876, 0.0873], ["C", "2a", 0.2796, 0.5294, 0.6616], ["C", "2a", 0.2833, 0.2376, 0.1948], ["C", "2a", 0.3003, 0.2972, 0.0108], ["C", "2a", 0.3836, 0.4003, 0.2228], ["C", "2a", 0.398, 0.4665, 0.0411], ["C", "2a", 0.428, 0.4127, 0.5779], ["C", "2a", 0.4403, 0.5173, 0.1476], ["H", "2a", 0.0442, 0.2323, 0.5238], ["H", "2a", 0.0733, 0.331, 0.2075], ["H", "2a", 0.1022, 0.8384, 0.3961], ["H", "2a", 0.1049, 0.7803, 0.8175], ["H", "2a", 0.2358, 0.2519, 0.5136], ["H", "2a", 0.2669, 0.2555, 0.9281], ["H", "2a", 0.2989, 0.7924, 0.81], ["H", "2a", 0.3904, 0.5346, 0.5036], ["H", "2a", 0.4145, 0.4397, 0.3061], ["H", "2a", 0.4123, 0.1365, 0.5725], ["H", "2a", 0.4408, 0.5585, 0.981], ["H", "2a", 0.4854, 0.9606, 0.4049], ["H", "2a", 0.4839, 0.1517, 0.8276], ["O", "2a", 0.2856, 1.0023, 0.3634], ["O", "2a", 0.3868, 0.5569, 0.6645], ["Br", "2a", 0.1117, 0.9522, 0.0369]], "relaxed_in": "r²SCAN+rVV10", "starting_structure": "a measured one from the Crystallography Open Database"}, "values": {"sites": {"C1": {"Vzz_1e21_V_per_m2": 4.01, "asymmetry": 0.27}, "C2": {"Vzz_1e21_V_per_m2": 2.16, "asymmetry": 0.32}, "C3": {"Vzz_1e21_V_per_m2": 3.29, "asymmetry": 0.12}, "C4": {"Vzz_1e21_V_per_m2": 1.93, "asymmetry": 0.56}, "C5": {"Vzz_1e21_V_per_m2": 3.17, "asymmetry": 0.06}, "C6": {"Vzz_1e21_V_per_m2": 2.24, "asymmetry": 0.33}, "C7": {"Vzz_1e21_V_per_m2": 4.34, "asymmetry": 0.24}, "C8": {"Vzz_1e21_V_per_m2": 2.05, "asymmetry": 0.43}, "C9": {"Vzz_1e21_V_per_m2": -3.33, "asymmetry": 0.6}, "C10": {"Vzz_1e21_V_per_m2": -3.7, "asymmetry": 0.06}, "C11": {"Vzz_1e21_V_per_m2": 2.09, "asymmetry": 0.25}, "C12": {"Vzz_1e21_V_per_m2": 2.47, "asymmetry": 0.28}, "C13": {"Vzz_1e21_V_per_m2": 3.24, "asymmetry": 0.21}, "C14": {"Vzz_1e21_V_per_m2": 3.13, "asymmetry": 0.12}, "C15": {"Vzz_1e21_V_per_m2": 4.72, "asymmetry": 0.12}, "C16": {"Vzz_1e21_V_per_m2": 2.87, "asymmetry": 0.09}, "H1": {"Vzz_1e21_V_per_m2": 2.87, "asymmetry": 0.06, "isotope": "2H", "quadrupole_coupling_size_MHz": 0.198, "highest_NQR_line_MHz": 0.152}, "H2": {"Vzz_1e21_V_per_m2": 2.87, "asymmetry": 0.09, "isotope": "2H", "quadrupole_coupling_size_MHz": 0.198, "highest_NQR_line_MHz": 0.153}, "H3": {"Vzz_1e21_V_per_m2": 2.73, "asymmetry": 0.04, "isotope": "2H", "quadrupole_coupling_size_MHz": 0.188, "highest_NQR_line_MHz": 0.143}, "H4": {"Vzz_1e21_V_per_m2": 2.85, "asymmetry": 0.07, "isotope": "2H", "quadrupole_coupling_size_MHz": 0.197, "highest_NQR_line_MHz": 0.151}, "H5": {"Vzz_1e21_V_per_m2": 2.75, "asymmetry": 0.09, "isotope": "2H", "quadrupole_coupling_size_MHz": 0.19, "highest_NQR_line_MHz": 0.147}, "H6": {"Vzz_1e21_V_per_m2": 2.86, "asymmetry": 0.07, "isotope": "2H", "quadrupole_coupling_size_MHz": 0.198, "highest_NQR_line_MHz": 0.152}, "H7": {"Vzz_1e21_V_per_m2": 2.9, "asymmetry": 0.07, "isotope": "2H", "quadrupole_coupling_size_MHz": 0.201, "highest_NQR_line_MHz": 0.154}, "H8": {"Vzz_1e21_V_per_m2": 2.63, "asymmetry": 0.09, "isotope": "2H", "quadrupole_coupling_size_MHz": 0.182, "highest_NQR_line_MHz": 0.14}, "H9": {"Vzz_1e21_V_per_m2": 2.91, "asymmetry": 0.06, "isotope": "2H", "quadrupole_coupling_size_MHz": 0.201, "highest_NQR_line_MHz": 0.154}, "H10": {"Vzz_1e21_V_per_m2": 2.7, "asymmetry": 0.09, "isotope": "2H", "quadrupole_coupling_size_MHz": 0.187, "highest_NQR_line_MHz": 0.144}, "H11": {"Vzz_1e21_V_per_m2": 2.85, "asymmetry": 0.05, "isotope": "2H", "quadrupole_coupling_size_MHz": 0.197, "highest_NQR_line_MHz": 0.15}, "H12": {"Vzz_1e21_V_per_m2": 2.64, "asymmetry": 0.09, "isotope": "2H", "quadrupole_coupling_size_MHz": 0.182, "highest_NQR_line_MHz": 0.141}, "H13": {"Vzz_1e21_V_per_m2": 2.87, "asymmetry": 0.06, "isotope": "2H", "quadrupole_coupling_size_MHz": 0.198, "highest_NQR_line_MHz": 0.152}, "O1": {"Vzz_1e21_V_per_m2": -17.0, "asymmetry": 0.09, "isotope": "17O", "quadrupole_coupling_size_MHz": 10.5, "highest_NQR_line_MHz": 3.14}, "O2": {"Vzz_1e21_V_per_m2": 16.8, "asymmetry": 0.62, "isotope": "17O", "quadrupole_coupling_size_MHz": 10.4, "highest_NQR_line_MHz": 2.93}, "Br": {"Vzz_1e21_V_per_m2": 73.8, "asymmetry": 0.1, "Vzz_axis": "towards a neighbouring C", "isotope": "79Br", "quadrupole_coupling_size_MHz": 551, "highest_NQR_line_MHz": 276}}}, "ground_state": {"method": "r²SCAN+rVV10", "program": "dft", "energy_above_hull_meV_per_atom": 227, "magnetic_order": "none"}, "notes_on_the_results": {"notes": ["Among the atoms of Br, Vzz lies along 2 different directions.", "By Löwdin's projections, Br's p orbital along the axis of Vzz holds 1.21 electrons, and the two across it 1.93 each on average. These counts move charge from anions to cations, so they compare only between sites with like neighbours, and to about 0.03 electron. In our tests such counts followed large changes of a gradient, but not always those of about 10%."]}, "run_times": {"this_property": ["r²SCAN+rVV10 single point with electric field gradients (64 atoms, 60 k-points): 36 s on 16 vCPUs (Intel Xeon).", "r²SCAN+rVV10 single point (64 atoms, 60 k-points): 59 s on 16 vCPUs (Intel Xeon).", "Together these used 25 vCPU-minutes."]}}